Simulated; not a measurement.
{"formula": "MgCo2S4", "space_group": "Fd-3m", "property": "surface energy and band edges", "of": {"face": "(1 1 0)", "terminations": ["half a plane of S, with Co at 0.24 Å beneath it as cut", "half a plane of S, with MgCoS2 at 1.48 Å beneath it as cut"]}, "method": {"name": "r²SCAN on a slab", "program": "dft"}, "notes": ["The cut leaves half of one plane on each side, and a face that ends in a whole plane can have very different values.", "The cut breaks 10.4 Co–S (2.28 Å) and 4.5 Mg–S (2.41 Å) bonds per nm², for the two new faces together.", "The slab's two sides differ, so its energy and stress are their means, and any pair of numbers is in the order of the terminations.", "The slab is bare and stoichiometric. A learned potential (PET-OMat) chose its cut.", "The remaining notes are on the crystal's structure and ground state.", "The gap in r²SCAN is typically 20 to 30% too narrow, by our tests."], "caution": "Some of these results are doubtful; see the notes after them.", "values": {"mean_surface_energy_J_per_m2": null, "ionisation_energy_eV": null, "electron_affinity_eV": null}, "structure": {"origin_choice": 2, "cell": {"a": 9.758}, "sites": [["Mg", "8a", 0.125, 0.125, 0.125], ["Co", "16d", 0.5, 0.5, 0.5], ["S", "32e", 0.2674, 0.2674, 0.2674]], "relaxed_in": "r²SCAN", "starting_structure": "a calculated one from the Materials Project", "slab": {"atoms": 140, "thickness_A": 17.2, "surface_cell": {"a": 9.76, "b": 13.8, "gamma": 90.0}}}, "ground_state": {"method": "r²SCAN", "program": "dft", "energy_above_hull_meV_per_atom": 71, "magnetic_order": "none"}, "notes_on_the_results": {"notes": ["As cut, the slab has an electric field inside, from a polar cut or from charge that passes between its sides, and it wasn't relaxed. Another termination of this face needn't have one. Such a field tilts a slab's levels, and makes its energy depend on its thickness. So its figures are unreliable, and none is given as a value."], "on_the_method": {"known_error": "None applies, since it gives no value."}}, "run_times": {"this_property": ["The learned potential PET-OMat, first guess at the structure, which DFT may not use (14 atoms): 7 s on 4 vCPUs (AMD EPYC).", "The learned potential PET-OMat, screening and relaxations of candidate slabs, 3 runs (at most 128 atoms): from 2.8 min (1 face) to 8.0 min (7 faces) on 16 vCPUs (AMD EPYC), summing to 14 min.", "r²SCAN single point, 20 runs: from 13 s (28 atoms, 105 k-points) to 9.0 min (140 atoms, 24 k-points, cell with vacuum) on 16 vCPUs, summing to 41 min.", "r²SCAN single point, 9 runs: from 12 s (14 atoms, 45 k-points) to 4.5 min (14 atoms, 912 k-points) on 4 vCPUs (Intel Xeon), summing to 13 min.", "r²SCAN relaxation in a fixed cell, 8 runs (cell with vacuum): from 28 s (42 atoms, 6 k-points, 5 steps) to 3.4 min (140 atoms, 8 k-points, 5 steps) on 16 vCPUs, summing to 12 min.", "r²SCAN single point with band energies, 2 runs (bands at 14 k-points, cell with vacuum): 97 s (84 atoms, 40 k-points) and 4.5 min (140 atoms, 15 k-points) on 16 vCPUs (AMD EPYC).", "r²SCAN single point with band energies, 2 runs (14 atoms, bands at 1 k-point): 6 s (3×3×3 k-mesh) and 8 s (4×4×4 k-mesh) on 4 vCPUs (Intel Xeon).", "HSE06 single point with band energies (14 atoms, 4×4×4 k-mesh, bands at 2 k-points): 21 s on 16 vCPUs (AMD EPYC).", "HSE06 single point, 3 runs (cell with vacuum): from 2.4 min (56 atoms, 6 k-points) to 12 min (84 atoms, 6 k-points) on 16 vCPUs, summing to 18 min.", "Together these used 25 vCPU-hours.", "These runs were for 6 cuts of its faces together."]}}